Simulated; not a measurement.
{"formula": "Ti2Ir5Pt", "space_group": "Pbam", "property": "electric field gradients and quadrupole couplings", "method": {"name": "r²SCAN", "program": "dft", "known_error": "These runs use's own PAW data, which differ from the ground state's."}, "notes": ["The gradients are for atoms at rest. Vzz is the tensor's principal value of largest size. A coupling is the size of eQVzz/h, for the isotope's tabulated quadrupole moment Q (Stone, IAEA, INDC(NDS)-0833, 2021). A site's number counts its element's sites in the structure's order.", "Spin–orbit coupling is left out, which can move the gradients at and beside Ir and Pt. In our tests it moved some heavy elements' by next to nothing, and Bi's in Bi₂Se₃ by over half.", "We haven't compared a gradient at Pt with measurement, so the known error doesn't cover it."], "caution": "Some of these results are doubtful; see the notes after them.", "values": {"sites": {"Ti": {"Vzz_1e21_V_per_m2": -0.16, "asymmetry": 0.96, "isotope": "49Ti", "quadrupole_coupling_size_MHz": 0.985, "highest_NQR_line_MHz": 0.19}, "Ir1": {"Vzz_1e21_V_per_m2": -6.98, "asymmetry": 0.03, "Vzz_axis": "at 22° to its shortest bond (to Ir)", "isotope": "191Ir", "quadrupole_coupling_size_MHz": 138, "highest_NQR_line_MHz": 68.9}, "Ir2": {"Vzz_1e21_V_per_m2": -4.74, "asymmetry": 0.23, "Vzz_axis": "along c", "isotope": "191Ir", "quadrupole_coupling_size_MHz": 93.5, "highest_NQR_line_MHz": 47.2}, "Ir3": {"Vzz_1e21_V_per_m2": -4.71, "asymmetry": 0.43, "Vzz_axis": "at 82° to its shortest bond (to Ti)", "isotope": "191Ir", "quadrupole_coupling_size_MHz": 93.0, "highest_NQR_line_MHz": 47.9}, "Pt": {"Vzz_1e21_V_per_m2": -3.0, "asymmetry": 0.08}}}, "structure": {"cell": {"a": 5.451, "b": 10.911, "c": 3.867}, "sites": [["Ti", "4g", 0.2437, 0.1277, 0], ["Ir", "2b", 0, 0, 0.5], ["Ir", "4g", 0.2504, 0.3737, 0], ["Ir", "4h", 0.0008, 0.7518, 0.5], ["Pt", "2d", 0, 0.5, 0.5]], "relaxed_in": "r²SCAN", "starting_structure": "a guess, made by putting other elements into another crystal's structure, and relaxing or resizing it with learned potentials"}, "ground_state": {"method": "r²SCAN", "program": "dft", "energy_above_hull_meV_per_atom": 0, "magnetic_order": "none"}, "notes_on_the_results": {"notes": ["At Ir3, a coarser mesh of k-points changes the gradient by 7%.", "By Löwdin's projections in the DFT code, Ir1's d orbitals hold 7.93 electrons, and dxy + dx²−y² − (dxz + dyz)/2 − dz² is +0.06, with z along the axis of Vzz; Ir2's d orbitals hold 7.93 electrons, and dxy + dx²−y² − (dxz + dyz)/2 − dz² is +0.07, with z along the axis of Vzz; Ir3's d orbitals hold 7.91 electrons, and dxy + dx²−y² − (dxz + dyz)/2 − dz² is +0.07, with z along the axis of Vzz. These counts move charge from anions to cations, so they compare only between sites with like neighbours, and to about 0.03 electron. A positive imbalance makes Vzz more positive, but uneven p orbitals, which aren't counted, often outweigh it.", "The gradient at Pt is what is left of large parts that cancel.", "The gradient at Ir1, Ir2 and Ir3 is less sure than the known error says.", "At Ti and Pt, a coarser mesh of k-points may change the gradient by up to a quarter, or by 0.04 × 10²¹ V/m² where it is small.", "Where the asymmetry is near 1, Vzz's sign and axis say little."]}, "run_times": {"this_property": ["r²SCAN single point with electric field gradients (16 atoms, 840 k-points): 98 s on 4 vCPUs (Intel Xeon).", "r²SCAN single point with electric field gradients on a coarser k-mesh as a check (16 atoms, 420 k-points): 1.9 min on 4 vCPUs (Intel Xeon).", "r²SCAN single point (16 atoms, 420 k-points): 20 s on 16 vCPUs (AMD EPYC).", "Together these used 19 vCPU-minutes."]}}